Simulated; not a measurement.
{"formula": "BaNdCuO2(BO3)", "space_group": "P4bm", "property": "lattice thermal conductivity", "of": {"temperature_K": 600}, "method": {"name": "the phonons' Boltzmann equation with three-phonon, four-phonon and isotope scattering but none by spins, and wave-like tunnelling between branches, on forces from r²SCAN", "program": "Our DFT code, phono3py 4.13 and FourPhonon 1.3, with our own scripts for the force constants", "known_error": "In our test of r²SCAN near 300 K on 7 crystals with such strongly damped phonons, it was typically a factor of 1.4 from the measured value, and mostly too low. None of those was a metal or a magnet, or held hydrogen."}, "notes": ["The crystal is taken as perfectly ordered, and any mixing of its elements on one kind of site, as in a solid solution, would usually lower the conductivity, and greatly if their masses differ widely.", "The conductivity is a mean over directions, for the perfect lattice as it is at 0 K, whether or not that survives to this temperature.", "The force constants were fitted to the forces in 78 randomly displaced supercells, with Born charges found by perturbation theory in our DFT code with PBEsol+U, on the crystal as relaxed in that, with a U of 7 eV on Cu.", "The forces are those of the antiferromagnetic state that was calculated, at 0 K. Heat that the spins carry is left out, and so is their scattering of phonons. That scattering would lower the lattice's part, above all where the spins are disordered. In our test at 300 K, MnF₂, MnO and MnTe, and NiO and Fe₂O₃ with a U, came out at 0.7 to 1.4 times their measured conductivities, but Cr₂O₃ at 3.4 times.", "The strongest bonds set the cubic forces' share, which says little of a loosely held atom.", "The carriers' medians are weighted by the heat that each mode carries, and that of the free path needn't be the product of the other two. These medians follow whichever modes still carry the heat, so more scattering can raise them.", "The carriers' speed along a direction is only its part that way, and the figures that name no direction are of the mean.", "Branches are counted from the lowest at each wavevector.", "The phonons' mesh has 405 wavevectors, and a listed mode's share of the heat is that of all its equivalent wavevectors together. The modes nearest Γ also stand for the longer waves that the mesh misses, so their shares, and those of the lowest frequencies, depend on the mesh. The four-phonon rates are sampled at random, so the lifetime and share of a mode that is scattered mostly that way can be far off.", "Tunnelling between branches is in the conductivity, and is left out of the shares of the heat and of the medians.", "The 4f levels of Nd, which scatter phonons and hold heat in a real crystal, are left out.", "An element's sites are numbered in the order in which the structure lists them.", "The heat capacity and the diffusivity too are the vibrations' alone.", "Wavevectors q are in the reciprocal axes of the conventional cell.", "Our tests of these vibrations against measurement had no crystal with a partly filled 4f shell in the core.", "The remaining notes are on the crystal's structure and ground state.", "Nd is calculated as trivalent, with its 4f electrons held in the core, so their moment and levels are left out. Its PAW file is pslibrary's, regenerated with an added f projector that was set by agreement with VASP.", "r²SCAN can choose the wrong magnetic order, or give one to a crystal that really has none."], "caution": "Some of these results are doubtful; see the notes after them.", "values": {"conductivity_W_per_m_K": 1.8, "conductivity_by_axis_W_per_m_K": {"a": 2.1, "b": 2.1, "c": 1.0}, "isotopically_pure_conductivity_W_per_m_K": 1.8, "conductivity_in_100_nm_grains_W_per_m_K": 1.6, "conductivity_by_axis_within_one_100_nm_grain_W_per_m_K": {"a": 1.9, "b": 1.9, "c": 0.9}, "frequency_below_which_heat_is_carried_in_100_nm_grains_cm-1": {"50%": 68, "90%": 416}, "percent_of_heat_by_the_lowest_three_branches_in_100_nm_grains": 53, "lattice_thermal_diffusivity_mm2_per_s": 0.6, "isochoric_heat_capacity_MJ_per_m3_K": 2.95, "heat_carriers": {"median_free_path_nm": 6.7, "median_speed_km_per_s": 2.7, "median_lifetime_ps": 2.8, "percent_of_heat_capacity_that_carries_half_the_heat": 0.77}, "heat_carriers_along_the_best_direction": {"median_speed_km_per_s": 2.1, "median_lifetime_ps": 2.0, "percent_of_heat_capacity_that_carries_half_the_heat": 0.74}, "heat_carriers_along_the_worst_direction": {"median_speed_km_per_s": 2.2, "median_lifetime_ps": 5.2, "percent_of_heat_capacity_that_carries_half_the_heat": 0.16}, "frequency_below_which_heat_is_carried_cm-1": {"50%": 58, "90%": 347}, "percent_of_heat_by_frequency_cm-1": {"0 to 50": 41, "50 to 100": 25, "100 to 150": 8, "150 to 200": 5, "200 to 250": 5, "250 to 300": 4, "300 to 350": 2, "350 to 400": 1, "400 to 450": 2, "450 to 500": 3, "over 500": 4}, "percent_of_heat_by_branch": {"1": 19, "2": 20, "3": 20, "4": 2, "5": 2, "6": 2, "7 to 54": 34}, "modes_that_carry_the_most_heat": [{"branch": 3, "at": "q = (1/9, 0, 0)", "equivalent_wavevectors": 4, "frequency_cm-1": 43, "speed_km_per_s": 6.1, "lifetime_ps": 12, "percent_of_heat": 9.4}, {"branch": 1, "at": "q = (1/9, 0, 0)", "equivalent_wavevectors": 4, "frequency_cm-1": 18, "speed_km_per_s": 2.7, "lifetime_ps": 26, "percent_of_heat": 4.2}, {"branch": 2, "at": "q = (1/9, 0, 1/5)", "equivalent_wavevectors": 8, "frequency_cm-1": 36, "speed_km_per_s": 3.0, "lifetime_ps": 9.2, "percent_of_heat": 3.8}, {"branch": 2, "at": "q = (1/9, 0, 0)", "equivalent_wavevectors": 4, "frequency_cm-1": 23, "speed_km_per_s": 3.3, "lifetime_ps": 14, "percent_of_heat": 3.3}, {"branch": 3, "at": "q = (1/9, 0, 1/5)", "equivalent_wavevectors": 8, "frequency_cm-1": 56, "speed_km_per_s": 4.6, "lifetime_ps": 3.0, "percent_of_heat": 3.0}, {"branch": 3, "at": "q = (1/9, 1/9, 0)", "equivalent_wavevectors": 4, "frequency_cm-1": 58, "speed_km_per_s": 5.7, "lifetime_ps": 4.4, "percent_of_heat": 2.8}, {"branch": 1, "at": "q = (1/9, 0, 1/5)", "equivalent_wavevectors": 8, "frequency_cm-1": 32, "speed_km_per_s": 2.9, "lifetime_ps": 7.0, "percent_of_heat": 2.7}, {"branch": 3, "at": "q = (0, 0, 1/5)", "equivalent_wavevectors": 2, "frequency_cm-1": 45, "speed_km_per_s": 4.8, "lifetime_ps": 6.6, "percent_of_heat": 2.5}], "heat_capacity_weighted_anharmonic_linewidth_percent_of_frequency": 6.8, "cubic_forces_at_classical_thermal_displacements_percent_of_harmonic": 21, "four_phonon_percent_of_heat_carrying_phonons_scattering": 23, "tunnelling_percent_of_conductivity": 26}, "structure": {"cell": {"a": 5.519, "c": 7.502}, "sites": [["Ba", "2a", 0, 0, 0], ["Nd", "2a", 0, 0, 0.4936], ["Cu", "2b", 0.5, 0, 0.2706], ["B", "2b", 0.5, 0, 0.7592], ["O", "2b", 0.5, 0, 0.9438], ["O", "4c", 0.1553, 0.6553, 0.6711], ["O", "4c", 0.2524, 0.7524, 0.287]], "relaxed_in": "r²SCAN", "starting_structure": "a calculated one from the Materials Project"}, "ground_state": {"method": "r²SCAN", "program": "our DFT code", "energy_above_hull_meV_per_atom": 0, "magnetic_order_without_4f_moments": "antiferromagnetic"}, "notes_on_the_results": {"notes": ["The conductivity would be 29% higher without four-phonon scattering, and unchanged in the relaxation-time approximation.", "Our own correction for the longest sound waves, which phono3py's mesh samples poorly, gives 11% of the conductivity.", "The grains' walls are taken to scatter every phonon. The conductivity in grains includes 0.46 W/(m K) of tunnelling, which was calculated again with the walls' scattering added to the modes' widths. The values by axis within one grain include tunnelling.", "Tunnelling isn't calculated again for the mean values without four-phonon scattering and with one isotope of each element, but is held at 0.46 W/(m K).", "By the fitted force constants, the lowest optical mode at Γ is 69 cm⁻¹, moving the atoms mostly along c, with 81% of its kinetic energy on Ba and 19% on Nd; and the lowest mode of the waves that double the cell, at Z, is 47 cm⁻¹, moving the atoms mostly perpendicular to c, with 40% of its kinetic energy on Nd, 22% on Ba, 21% on O (13% on O2) and 16% on Cu. A mode can be low because its atoms are heavy, so these shares needn't show which atom is held most loosely.", "At 600 K its phonons are strongly damped. Heat then also shifts their frequencies, which is left out, and can change the value by a third or more.", "A separate calculation of its harmonic spectrum, by frozen waves, found no imaginary mode at its own wavevectors.", "The remaining notes are on the crystal's structure and ground state.", "Without a U, the gap in r²SCAN of a compound with moments on an open d shell can be several times too narrow."]}, "run_times": {"this_property": ["Drawing of randomly displaced supercells: 2 s on 4 vCPUs (AMD EPYC).", "Our DFT code, r²SCAN single point, 82 runs (spin-polarised): from 12 s (54 atoms, 12 k-points) to 75 s (90 atoms, 18 k-points) on 16 vCPUs, summing to 46 min.", "Our DFT code, PBEsol+U single point, 4 runs (18 atoms, 36 k-points, spin-polarised): from 21 s (light settings) to 39 s on 4 vCPUs (AMD EPYC), summing to 1.9 min.", "Our DFT code, PBEsol+U single point (18 atoms, 245 k-points, spin-polarised): 39 s on 16 vCPUs (AMD EPYC).", "Our DFT code, PBEsol+U search for the lowest filling of the orbitals, 2 runs (18 atoms, 18 k-points, spin-polarised, light settings): 16 to 22 s each on 4 vCPUs (AMD EPYC).", "Our DFT code, PBEsol+U relaxation (18 atoms, 36 k-points, spin-polarised, 9 steps): 3.2 min on 4 vCPUs (AMD EPYC).", "Our DFT code, PBEsol+U single point with band energies, 2 runs (18 atoms, 245 k-points, spin-polarised): 38 s (bands at 31 k-points) and 67 s (bands at 121 k-points) on 16 vCPUs (AMD EPYC).", "Our DFT code, PBEsol+U DFPT permittivity and Born charges with their ground state (18 atoms, 96 k-points, 384-point k-mesh for the field's response in a reduced basis, spin-polarised): 4.1 min on 16 vCPUs (AMD EPYC).", "phono3py and FourPhonon, phonon Boltzmann transport with three-phonon scattering and randomly sampled four-phonon processes, after a fit of force constants to given forces (18 atoms, 405 three-phonon q-points): 2.8 min on 16 vCPUs (Intel Xeon).", "Together these used 15 vCPU-hours."]}}